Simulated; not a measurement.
{"formula": "LiNbO3", "space_group": "R3c", "property": "a dopant's or impurity's charge states, levels and formation energy", "of": {"defect": "Ag on Li's site"}, "series": ["Guests on Li's site in LiNbO3 (R3c)", "Ag on Li's site in different crystals"], "results": {"r²SCAN": {"method": {"name": "r²SCAN supercell at one k-point, searched from several starting structures in PBEsol, corrected for its size, and set against HSE06's band edges, with the energies of the states that are stable or nearly so from a larger supercell of 190 atoms", "program": "VASP 6.6.1 for the supercells and the alignment of the band edges, and our DFT code for the host's permittivities, gap in HSE06 and competing phases, with our own scripts for the search, the relaxations and the size correction", "known_error": "As it's run here, against 33 measured levels of 4d and 5d metals on a site (21 in Si or Ge), this method was 0.18 eV off on average, or 14% of the gap (35% at worst), and mostly too high, where guessing mid-gap is 26% off. Any that it didn't find in the gap (5) count as at its edge. That passed our mark. The tests of the method as it's run here weren't blind: the calculation, and our rules for which values count, were refined after results on those cases had been seen, though nothing was fitted to them. Formation energies were checked only for 8 interstitial 3d metals in Si, and were 0.43 eV (16%) from measured ones on average, and mostly too low.", "formation_energies": "They are VASP's, all lowered by 0.20 eV, which is our DFT code's difference from it on single points at a charge of 0, each with its own elements. That is because VASP's PAW files here are lighter."}, "values": {"host_band_gap_in_HSE06_eV": 5.03, "stable_charges": [4, 3, 2, 1, 0], "further_charges_may_be_stable": true, "transition_levels": [{"charges": "+4/+3", "above_valence_band_eV": 1.2, "below_conduction_band_eV": 3.83}, {"charges": "+3/+2", "above_valence_band_eV": 1.35, "below_conduction_band_eV": 3.68}, {"charges": "+2/+1", "above_valence_band_eV": 1.85, "below_conduction_band_eV": 3.18}, {"charges": "+1/0", "above_valence_band_eV": 1.98, "below_conduction_band_eV": 3.05}], "formation_energy_with_fermi_level_at_valence_band_top_eV": {"+4": -5.4, "+3": -4.2, "+2": -2.86, "+1": -1.01, "0": 0.97}, "formation_energy_with_fermi_level_in_mid_gap_eV": 0.97, "growth_for_these_energies": {"favours_the_defect": "most", "chemical_potentials_from_elements_at_0_K_eV": {"Ag": 0.0, "Li": -3.24}, "in_equilibrium_with": ["elemental Ag", "O₂ gas at 1000 K and 1 bar", "solid LiNb₃O₈ from the Materials Project"]}, "unpaired_electrons": {"+4": 0, "+3": 1, "+2": null, "+1": 1, "0": 0}, "capture_of_a_carrier": {"charge_before": 1, "captures": "electron", "zero_phonon_line_eV": 3.05, "relaxation_energy_eV": 1.12, "mean_phonon_energy_meV": 54, "huang_rhys_factor": 20.6, "classical_barrier_to_nonradiative_capture_eV": 0.84, "emission_peak_if_radiative_eV": 1.94, "emission_width_at_300_K_eV": 0.66}}, "bader_charges": {"method": "Bader's partition of r²SCAN's density in our DFT code, on VASP's structures and spins, in units of e. They are usually much smaller than formal charges.", "by_the_cell's_charge": {"+4": {"guest": 1.57, "atom_that_it_replaces": 0.91, "nearest_neighbours": [{"element": "O", "count": 6, "mean_charge": -1.06, "in_the_perfect_crystal": -1.26}]}, "+3": {"guest": 1.41, "atom_that_it_replaces": 0.91, "nearest_neighbours": [{"element": "O", "count": 6, "mean_charge": -1.12, "in_the_perfect_crystal": -1.26}]}, "+2": {"guest": 1.25, "atom_that_it_replaces": 0.91, "nearest_neighbours": [{"element": "O", "count": 6, "mean_charge": -1.17, "in_the_perfect_crystal": -1.26}]}, "+1": {"guest": 1.03, "atom_that_it_replaces": 0.91, "nearest_neighbours": [{"element": "O", "count": 6, "mean_charge": -1.2, "in_the_perfect_crystal": -1.26}]}, "0": {"guest": 0.69, "atom_that_it_replaces": 0.91, "nearest_neighbours": [{"element": "O", "count": 6, "mean_charge": -1.22, "in_the_perfect_crystal": -1.26}]}, "−1": {"guest": 0.68, "atom_that_it_replaces": 0.91, "nearest_neighbours": [{"element": "O", "count": 3, "mean_charge": -1.22, "in_the_perfect_crystal": -1.26}]}}}, "second_code": {"method": "Our DFT code repeated the stable states in r²SCAN as single points on VASP's structures and spins, with its own PAW files and its own energies of the elements. It then searched each for a lower electronic state, with the spin free and the atoms held. The structures, the band edges, any change in a larger supercell and any hydrogen-like estimate are taken from the first calculation, so those aren't checked.", "levels_above_valence_band": {"(+4/+3)": {"VASP_eV": 1.2, "dft_eV": 1.21, "difference_as_percent_of_the_gap": 0.2}, "(+3/+2)": {"VASP_eV": 1.35, "dft_eV": 1.35, "difference_as_percent_of_the_gap": 0.0}, "(+2/+1)": {"VASP_eV": 1.85, "dft_eV": 1.82, "difference_as_percent_of_the_gap": -0.5}, "(+1/0)": {"VASP_eV": 1.98, "dft_eV": 1.94, "difference_as_percent_of_the_gap": -0.8}}, "formation_energy_from_the_elements_in_mid_gap": {"VASP_eV": 4.41, "dft_eV": 4.21, "difference_as_percent": -4.5}, "search_by_charge": {"+4": "It found no state more than 0.05 eV lower.", "+3": "It found no state more than 0.05 eV lower.", "+2": "It found no state more than 0.05 eV lower.", "+1": "It found no state more than 0.05 eV lower.", "0": "It found no state more than 0.05 eV lower.", "−1": "It found no state more than 0.05 eV lower."}}, "g0w0": {"method": "Our DFT code ran G₀W₀ from r²SCAN, without spin–orbit coupling, on the host's own cell, with a k-mesh of 3×3×3, and on the defect's closed shells, with the supercell's 80 sites and one k-point. A closed shell's quasiparticle gives the level with the atoms held, and our own code corrects that for the cell's size, taking its charge as a point. VASP's energy of the relaxation that follows is added where an electron leaves, and subtracted where one arrives. A level that takes several electrons at once is the mean of its steps. These levels weren't converged in the cell's size or checked against measurements, and a d or f level can depend strongly on the functional from which G₀W₀ starts.", "host's_gap_eV": 5.3, "levels": {"(+4/+3)": {"r²SCAN's_level_as_percent_of_HSE06's_gap": 24, "G₀W₀'s_level_above_its_valence_band_eV": 1.06, "as_percent_of_its_gap": 20, "steps": [{"from_charge": 4, "to_charge": 3, "G₀W₀'s_level_with_the_atoms_held_eV": 1.91, "r²SCAN's_relaxation_energy_eV": 0.9, "change_in_a_larger_supercell_eV": 0.06}]}, "(+1/0)": {"r²SCAN's_level_as_percent_of_HSE06's_gap": 39, "G₀W₀'s_level_above_its_valence_band_eV": 1.87, "as_percent_of_its_gap": 35, "steps": [{"from_charge": 0, "to_charge": 1, "G₀W₀'s_level_with_the_atoms_held_eV": 1.01, "r²SCAN's_relaxation_energy_eV": 0.94, "change_in_a_larger_supercell_eV": -0.08}]}}}}, "HSE06": {"method": {"name": "HSE06 supercell at one k-point, with the atoms relaxed from where r²SCAN left them after a search in PBEsol, and also from where the other hybrid did, and corrected for its size, with r²SCAN's changes of energy in a larger supercell of 190 atoms", "program": "Our DFT code, after the semilocal runs in VASP 6.6.1, with our own scripts for the search, the relaxations and the size correction", "known_error": "As it's run here, against 33 measured levels of 4d and 5d metals on a site (21 in Si or Ge), this method was 0.12 eV off on average, or 10% of the gap (32% at worst), and mostly too high, where guessing mid-gap is 26% off. Any that it didn't find in the gap (6) count as at its edge. That passed our mark. The tests of the method as it's run here weren't blind: the calculation, and our rules for which values count, were refined after results on those cases had been seen, though nothing was fitted to them."}, "values": {"host_band_gap_eV": 5.13, "stable_charges": [4, 3, 2, 1, 0], "further_charges_may_be_stable": true, "transition_levels": [{"charges": "+4/+3", "above_valence_band_eV": 0.99, "below_conduction_band_eV": 4.14}, {"charges": "+3/+2", "above_valence_band_eV": 1.08, "below_conduction_band_eV": 4.05}, {"charges": "+2/+1", "above_valence_band_eV": 1.57, "below_conduction_band_eV": 3.56}, {"charges": "+1/0", "above_valence_band_eV": 1.76, "below_conduction_band_eV": 3.37}], "capture_of_a_carrier": {"charge_before": 1, "captures": "electron", "zero_phonon_line_eV": 3.37, "relaxation_energy_eV": 1.39, "mean_phonon_energy_meV": 59, "huang_rhys_factor": 23.4, "classical_barrier_to_nonradiative_capture_eV": 0.7, "emission_peak_if_radiative_eV": 1.98, "emission_width_at_300_K_eV": 0.75}}}, "DD-RSH-CAM": {"method": {"name": "DD-RSH-CAM supercell at one k-point, with the atoms relaxed from where r²SCAN left them after a search in PBEsol, and also from where the other hybrid did, and corrected for its size, with r²SCAN's changes of energy in a larger supercell of 190 atoms", "program": "Our DFT code, after the semilocal runs in VASP 6.6.1, with our own scripts for the search, the relaxations and the size correction", "known_error": "As it's run here, against 31 measured levels of 4d and 5d metals on a site (21 in Si or Ge), this method was 0.17 eV off on average, or 13% of the gap (32% at worst), and mostly too high, where guessing mid-gap is 25% off. Any that it didn't find in the gap (6) count as at its edge. That passed our mark. It gave no value for 2 more. The tests of the method as it's run here weren't blind: the calculation, and our rules for which values count, were refined after results on those cases had been seen, though nothing was fitted to them."}, "values": {"host_band_gap_eV": 6.19, "stable_charges": [4, 3, 2, 1, 0], "further_charges_may_be_stable": true, "transition_levels": [{"charges": "+4/+3", "above_valence_band_eV": 1.24, "below_conduction_band_eV": 4.96}, {"charges": "+3/+2", "above_valence_band_eV": 1.63, "below_conduction_band_eV": 4.56}, {"charges": "+2/+1", "above_valence_band_eV": 2.08, "below_conduction_band_eV": 4.11}, {"charges": "+1/0", "above_valence_band_eV": 2.3, "below_conduction_band_eV": 3.9}], "capture_of_a_carrier": {"charge_before": 1, "captures": "electron", "zero_phonon_line_eV": 3.9, "relaxation_energy_eV": 1.43, "mean_phonon_energy_meV": 60, "huang_rhys_factor": 23.9, "classical_barrier_to_nonradiative_capture_eV": 1.06, "emission_peak_if_radiative_eV": 2.47, "emission_width_at_300_K_eV": 0.76}}}}, "formation_energy_from_the_elements_in_mid_gap": {"about": "The guest comes from its element at 0 K, and any atom that it replaces returns to its own, so no compound limits their chemical potentials. The Fermi level is in the middle of HSE06's gap, and each method has its own lowest charge there. The elements have r²SCAN's structures and magnetic orders in each method, but for weak moments and moves worth under 0.05 eV, and any change that r²SCAN found in a larger supercell is added in each. Unless it's noted otherwise, the r²SCAN and rev-vdW-DF2 values are VASP's, shifted by our DFT code's difference from it on single points in r²SCAN. The HSE06 value comes from the same code and supercells as its levels, with no dispersion forces. The rev-vdW-DF2 value comes from single points in VASP on r²SCAN's structures and spins, at each charge within 0.5 eV of the lowest in r²SCAN. HSE06's and rev-vdW-DF2's formation energies haven't been checked against measurements.", "r²SCAN": {"program": "VASP, shifted towards our DFT code", "charge": 0, "energy_eV": 4.21}, "HSE06": {"program": "our DFT code", "charge": 0, "energy_eV": 4.18, "by_charge_with_fermi_level_at_valence_band_top_eV": {"+4": -1.22, "+3": -0.23, "+2": 0.85, "+1": 2.42, "0": 4.18}}, "rev-vdW-DF2": {"program": "VASP, shifted towards our DFT code", "charge": 0, "energy_eV": 4.25}, "agreement": {"on_the_sign": "they agree", "spread_eV": 0.07, "spread_as_percent_of_the_mean_size": 2}}, "explaining_quantities": {"about": "These are for the first supercell, and the charges that came out stable, except those whose energy is only an estimate. Each functional relaxes from the last one's structure, and stops once it's predicted to gain under 8 meV more (16 in r²SCAN, after its first step), so distances may be a few hundredths of an Å off its own minimum, or still the last one's. One k-point can split bonds that should be equal, by as much as 6% for a soft centre in a narrow gap, and so a splitting of that size doesn't show a real distortion. A guest's move off its site may be false too. Orbitals are Kohn–Sham ones at the supercell's one k-point, which misses the band edges, and count from that functional's own valence-band top with no correction for the cell's charge, so they aren't transition levels. The nearest atoms needn't all be bonded.", "host_band_edges_on_r²SCAN's_structure_with_the_mean_potentials_aligned": {"r²SCAN": {"valence_band_top_eV": 0.0, "conduction_band_bottom_eV": 3.94}, "HSE06": {"valence_band_top_eV": -0.71, "conduction_band_bottom_eV": 4.32}}, "host_static_permittivity_in_r²SCAN_principal_values": [24.3, 39.6, 39.6], "r²SCAN": {"moments_and_shares": "within VASP's atomic spheres", "nearest_atoms_of_the_replaced_atom_Å": {"O": [2.03, 2.03, 2.03, 2.23, 2.23, 2.23]}, "by_charge": {"+4": {"nearest_atoms_Å": {"O": [2.0, 2.0, 2.01, 2.02, 2.02, 2.02]}, "guest_off_its_site_Å": 0.19, "largest_move_of_a_host_atom_Å": 0.21, "the_cell's_moment_μB": 0, "highest_filled_orbital": {"eV": -0.07, "percent_on_the_guest": 0}, "lowest_empty_orbital": {"eV": 1.07, "percent_on_the_guest": 35}}, "+3": {"nearest_atoms_Å": {"O": [2.02, 2.03, 2.03, 2.03, 2.17, 2.2]}, "guest_off_its_site_Å": 0.12, "largest_move_of_a_host_atom_Å": 0.19, "the_cell's_moment_μB": 1, "moment_on_the_guest_μB": 0.3, "highest_filled_orbital": {"eV": 0.45, "percent_on_the_guest": 31}, "lowest_empty_orbital": {"eV": 1.2, "percent_on_the_guest": 38}}, "+2": {"is_settled": false, "nearest_atoms_Å": {"O": [2.13, 2.13, 2.13, 2.17, 2.18, 2.19]}, "guest_off_its_site_Å": 0.06, "largest_move_of_a_host_atom_Å": 0.14, "the_cell's_moment_μB": 2, "moment_on_the_guest_μB": 0.73, "highest_filled_orbital": {"eV": 0.55, "percent_on_the_guest": 34}, "lowest_empty_orbital": {"eV": 1.62, "percent_on_the_guest": 42}}, "+1": {"nearest_atoms_Å": {"O": [2.11, 2.14, 2.24, 2.25, 2.27, 2.45]}, "guest_off_its_site_Å": 0.06, "largest_move_of_a_host_atom_Å": 0.26, "the_cell's_moment_μB": 1, "moment_on_the_guest_μB": 0.45, "highest_filled_orbital": {"eV": 1.04, "percent_on_the_guest": 46}, "lowest_empty_orbital": {"eV": 1.74, "percent_on_the_guest": 50}}, "0": {"nearest_atoms_Å": {"O": [2.18, 2.18, 2.18, 2.64, 2.64, 2.64]}, "guest_off_its_site_Å": 0.46, "largest_move_of_a_host_atom_Å": 0.28, "the_cell's_moment_μB": 0, "highest_filled_orbital": {"eV": 1.22, "percent_on_the_guest": 60}, "lowest_empty_orbital": {"eV": 3.87, "percent_on_the_guest": 0}}, "-1": {"is_settled": false, "nearest_atoms_Å": {"O": [2.17, 2.17, 2.18, 2.69, 2.69, 2.74]}, "guest_off_its_site_Å": 0.55, "largest_move_of_a_host_atom_Å": 0.33, "the_cell's_moment_μB": 1, "moment_on_the_guest_μB": 0.0, "highest_filled_orbital": {"eV": 3.42, "percent_on_the_guest": 0}, "lowest_empty_orbital": {"eV": 3.78, "percent_on_the_guest": 0}}}}, "HSE06": {"moments_and_shares": "Hirshfeld's and Voronoi's, in our DFT code", "nearest_atoms_of_the_replaced_atom_Å": {"O": [2.06, 2.06, 2.06, 2.24, 2.25, 2.25]}, "by_charge": {"+4": {"nearest_atoms_Å": {"O": [1.98, 2.02, 2.02, 2.02]}, "guest_off_its_site_Å": 0.24, "largest_move_of_a_host_atom_Å": 0.21, "the_cell's_moment_μB": 0, "highest_filled_orbital": {"eV": -0.06, "percent_on_the_guest": 0}, "lowest_empty_orbital": {"eV": 2.19, "percent_on_the_guest": 31}}, "+3": {"nearest_atoms_Å": {"O": [2.0, 2.01, 2.03, 2.04, 2.17, 2.22]}, "guest_off_its_site_Å": 0.18, "largest_move_of_a_host_atom_Å": 0.19, "the_cell's_moment_μB": 1, "moment_on_the_guest_μB": 0.3, "highest_filled_orbital": {"eV": 0.3, "percent_on_the_guest": 22}, "lowest_empty_orbital": {"eV": 2.29, "percent_on_the_guest": 30}}, "+2": {"nearest_atoms_Å": {"O": [2.14, 2.14, 2.14, 2.15, 2.15, 2.16]}, "guest_off_its_site_Å": 0.11, "largest_move_of_a_host_atom_Å": 0.13, "the_cell's_moment_μB": 2, "moment_on_the_guest_μB": 0.78, "highest_filled_orbital": {"eV": 0.44, "percent_on_the_guest": 24}, "lowest_empty_orbital": {"eV": 2.75, "percent_on_the_guest": 38}}, "+1": {"nearest_atoms_Å": {"O": [2.11, 2.16, 2.22, 2.23, 2.29, 2.44]}, "guest_off_its_site_Å": 0.04, "largest_move_of_a_host_atom_Å": 0.24, "the_cell's_moment_μB": 1, "moment_on_the_guest_μB": 0.5, "highest_filled_orbital": {"eV": 0.88, "percent_on_the_guest": 33}, "lowest_empty_orbital": {"eV": 2.95, "percent_on_the_guest": 48}}, "0": {"nearest_atoms_Å": {"O": [2.2, 2.2, 2.2, 2.66, 2.66, 2.66]}, "guest_off_its_site_Å": 0.46, "largest_move_of_a_host_atom_Å": 0.25, "the_cell's_moment_μB": 0, "highest_filled_orbital": {"eV": 1.06, "percent_on_the_guest": 50}, "lowest_empty_orbital": {"eV": 5.16, "percent_on_the_guest": 0}}, "-1": {"is_settled": false, "nearest_atoms_Å": {"O": [2.2, 2.2, 2.2, 2.7, 2.7, 2.74]}, "guest_off_its_site_Å": 0.53, "largest_move_of_a_host_atom_Å": 0.31, "the_cell's_moment_μB": 1, "moment_on_the_guest_μB": 0.0, "highest_filled_orbital": {"eV": 4.25, "percent_on_the_guest": 0}, "lowest_empty_orbital": {"eV": 5.0, "percent_on_the_guest": 0}}}}, "DD-RSH-CAM": {"moments_and_shares": "Hirshfeld's and Voronoi's, in our DFT code", "nearest_atoms_of_the_replaced_atom_Å": {"O": [2.08, 2.08, 2.08, 2.25, 2.26, 2.26]}, "by_charge": {"+4": {"nearest_atoms_Å": {"O": [2.01, 2.01, 2.02]}, "guest_off_its_site_Å": 0.27, "largest_move_of_a_host_atom_Å": 0.21, "the_cell's_moment_μB": 0, "highest_filled_orbital": {"eV": -0.06, "percent_on_the_guest": 0}, "lowest_empty_orbital": {"eV": 3.37, "percent_on_the_guest": 31}}, "+3": {"nearest_atoms_Å": {"O": [1.98, 2.0, 2.03, 2.3, 2.38]}, "guest_off_its_site_Å": 0.22, "largest_move_of_a_host_atom_Å": 0.29, "the_cell's_moment_μB": 1, "moment_on_the_guest_μB": 0.1, "highest_filled_orbital": {"eV": 0.09, "percent_on_the_guest": 12}, "lowest_empty_orbital": {"eV": 3.8, "percent_on_the_guest": 38}}, "+2": {"nearest_atoms_Å": {"O": [2.14, 2.14, 2.15, 2.16, 2.16, 2.17]}, "guest_off_its_site_Å": 0.12, "largest_move_of_a_host_atom_Å": 0.14, "the_cell's_moment_μB": 2, "moment_on_the_guest_μB": 0.78, "highest_filled_orbital": {"eV": 0.1, "percent_on_the_guest": 15}, "lowest_empty_orbital": {"eV": 3.86, "percent_on_the_guest": 38}}, "+1": {"nearest_atoms_Å": {"O": [2.12, 2.17, 2.21, 2.22, 2.32, 2.44]}, "guest_off_its_site_Å": 0.03, "largest_move_of_a_host_atom_Å": 0.24, "the_cell's_moment_μB": 1, "moment_on_the_guest_μB": 0.55, "highest_filled_orbital": {"eV": 0.7, "percent_on_the_guest": 25}, "lowest_empty_orbital": {"eV": 4.15, "percent_on_the_guest": 52}}, "0": {"nearest_atoms_Å": {"O": [2.21, 2.21, 2.21, 2.65, 2.65, 2.65]}, "guest_off_its_site_Å": 0.45, "largest_move_of_a_host_atom_Å": 0.25, "the_cell's_moment_μB": 0, "highest_filled_orbital": {"eV": 0.92, "percent_on_the_guest": 44}, "lowest_empty_orbital": {"eV": 6.24, "percent_on_the_guest": 0}}, "-1": {"is_settled": false, "nearest_atoms_Å": {"O": [2.21, 2.21, 2.21, 2.69, 2.69, 2.73]}, "guest_off_its_site_Å": 0.51, "largest_move_of_a_host_atom_Å": 0.3, "the_cell's_moment_μB": 1, "moment_on_the_guest_μB": 0.01, "highest_filled_orbital": {"eV": 4.73, "percent_on_the_guest": 0}, "lowest_empty_orbital": {"eV": 6.08, "percent_on_the_guest": 0}}}}}, "structure": {"host": {"relaxed_in": "r²SCAN", "relaxed_by": "our DFT code", "cell": {"a": 5.138, "c": 13.884}, "sites": [["Li", "6a", 0, 0, 0], ["Nb", "6a", 0, 0, 0.2181], ["O", "18b", 0.0448, 0.3435, 0.2812]], "starting_structure": "a measured one from the Crystallography Open Database"}, "defect_in_r²SCAN": {"supercell_vectors_Å": [[-5.138, -8.899, 0.0], [-10.275, 0.0, 0.0], [-5.138, -2.966, -9.256]], "the_16_nearest_atoms_from_the_guest_by_charge_Å": {"+4": [["O", 0.86, 1.25, 1.3], ["O", 0.66, -1.38, 1.3], ["O", -1.52, 0.12, 1.3], ["O", -0.94, 1.53, -0.93], ["O", 1.79, 0.04, -0.93], ["O", -0.86, -1.58, -0.92], ["Nb", 0.0, 0.0, 2.96], ["Nb", -2.69, 1.64, 0.44], ["Nb", -0.08, -3.15, 0.44], ["Nb", 2.77, 1.52, 0.44], ["O", 1.68, 2.76, -0.93], ["O", 1.55, -2.84, -0.93], ["O", -3.24, 0.08, -0.94], ["Nb", -2.69, -1.45, -1.87], ["Nb", 2.59, -1.61, -1.88], ["Nb", 0.09, 3.05, -1.88]], "+3": [["O", 1.81, 0.05, -0.89], ["O", 0.86, 1.24, 1.35], ["O", -1.53, 0.12, 1.34], ["O", -0.88, -1.61, -0.87], ["O", -1.05, 1.66, -0.92], ["O", 0.67, -1.48, 1.48], ["Nb", 0.0, 0.0, 3.0], ["Nb", -0.05, -3.11, 0.57], ["Nb", 2.73, 1.52, 0.5], ["Nb", -2.69, 1.63, 0.5], ["O", 1.65, 2.78, -0.85], ["O", 1.55, -2.84, -0.85], ["O", -3.26, 0.07, -0.87], ["Nb", 2.58, -1.59, -1.81], ["Nb", -2.68, -1.45, -1.79], ["Nb", 0.03, 3.05, -1.79]], "+2, not settled": [["O", 1.95, 0.07, -0.85], ["O", -1.04, 1.65, -0.85], ["O", -0.92, -1.73, -0.85], ["O", 0.91, 1.29, 1.49], ["O", 0.67, -1.44, 1.49], ["O", -1.59, 0.14, 1.5], ["Nb", 0.0, 0.0, 3.03], ["Nb", -2.66, 1.57, 0.62], ["Nb", -0.03, -3.09, 0.62], ["Nb", 2.7, 1.52, 0.61], ["O", 1.66, 2.78, -0.78], ["O", 1.57, -2.84, -0.79], ["O", -3.25, 0.06, -0.79], ["Nb", 2.6, -1.56, -1.72], ["Nb", 0.04, 3.04, -1.72], ["Nb", -2.66, -1.48, -1.72]], "+1": [["O", -1.04, 1.67, -0.77], ["O", 2.0, 0.09, -0.74], ["O", 0.69, -1.42, 1.58], ["O", -1.56, 0.15, 1.61], ["O", -0.98, -1.89, -0.77], ["O", 1.01, 1.38, 1.76], ["Nb", 0.01, 0.01, 3.1], ["Nb", -2.63, 1.54, 0.73], ["Nb", -0.01, -3.06, 0.73], ["Nb", 2.64, 1.53, 0.79], ["O", -3.23, 0.03, -0.67], ["O", 1.67, 2.78, -0.65], ["O", 1.58, -2.84, -0.68], ["O", 0.7, 1.53, -2.98], ["O", -1.67, -0.2, -2.99], ["Nb", 2.61, -1.54, -1.6]], "0": [["O", -1.16, 1.81, -0.36], ["O", -0.99, -1.91, -0.35], ["O", 2.15, 0.1, -0.35], ["O", 0.94, 1.33, 2.07], ["O", 0.69, -1.48, 2.07], ["O", -1.63, 0.14, 2.08], ["O", 0.69, 1.53, -2.57], ["O", 0.99, -1.36, -2.57], ["O", -1.67, -0.18, -2.58], ["Nb", -2.59, 1.5, 1.17], ["Nb", 0.01, -3.0, 1.17], ["Nb", 2.6, 1.51, 1.17], ["O", 1.66, 2.79, -0.26], ["O", -3.25, 0.04, -0.26], ["O", 1.59, -2.84, -0.26], ["Nb", -2.65, -1.5, -1.2]], "-1, not settled": [["O", -1.13, 1.84, -0.22], ["O", -0.93, -1.95, -0.25], ["O", 2.16, 0.04, -0.25], ["O", 0.97, 1.29, 2.15], ["O", -1.58, 0.08, 2.18], ["O", 0.73, -1.52, 2.16], ["O", 0.69, 1.47, -2.45], ["O", -1.64, -0.21, -2.48], ["O", 1.03, -1.43, -2.49], ["Nb", -2.54, 1.41, 1.2], ["Nb", -2.57, -1.54, -1.16], ["O", -3.22, 0.0, -0.17], ["Nb", 0.11, 3.01, -1.16], ["O", 1.72, 2.75, -0.18], ["Nb", 2.63, 1.46, 1.26], ["Nb", 0.05, -3.04, 1.26]]}}}, "notes": {"on all the methods": ["Charges from +4 to −2 were calculated, in a supercell of 80 atoms whose images lie 10.3 Å apart. There, at one mean-value k-point, away from Γ, VASP relaxed 78 defect structures with PBEsol, and then, with r²SCAN, the best at each charge that the defect held. A relaxation stops, often at its first step in the second functional, once it is predicted to gain under 4 meV more in the first or 8 meV in the second (16 after its first step), and that gain is counted. One that runs out of steps may have up to 50 meV left. The size correction (after Kumagai and Oba) uses a static permittivity of 24 to 40 by axis. Of the structures in PBEsol, 32 began from random distortions, at charges of +4, +3, +2, +1, 0 and −1, and five of these came to no usable end. Where PBEsol left other forms near the best there, the lowest few were relaxed in r²SCAN too. Last, six in PBEsol began from the best structure of a nearby charge. That stage found no clearly lower state that is counted.", "No charge more positive than +4 was calculated, though it may reach one, so a level may be missing, and the formation energy too high.", "An electron that might trap itself beside it wasn't sought.", "Only the nearest neighbours are listed, so longer bonds may be left out.", "Every value leaves out spin–orbit coupling, which in r²SCAN narrows the host's gap by 0.04 eV (1%).", "The host was relaxed with its symmetry kept. On a coarser k-mesh that both codes took, VASP's gap with the supercell's PAW files differs from our DFT code's in HSE06 by −0.108 eV (−2.2%), and in DD-RSH-CAM by −0.125 eV (−2.1%). The conduction-band bottom is set by our DFT code's gap, so depths below it from VASP's cells would change by as much against VASP's own.", "DD-RSH-CAM's share of exact exchange comes from the electronic permittivity in r²SCAN, and wasn't made self-consistent. Fitted to the screening in the random-phase approximation on r²SCAN's bands, its inverse range is 1.40 Å⁻¹.", "The search can still miss a lower structure. In 91 settled defects of a random sample, twelve further random starting structures at each charge that they held lowered the least energy at some Fermi level by over 0.1 eV in 11, in r²SCAN's first supercell. The median of those falls was 0.4 eV (17% of the gap), and the largest 1.9 eV. Counting unstable charges too, 27 of 424 states fell by over 0.1 eV. This record's values include no such further random structures.", "To scale any error here, 0.1 eV is 2% of this crystal's gap in HSE06. The tests and other runs of ours that the methods' notes cite mostly used earlier builds of the programs."], "on r²SCAN": ["Aligned by the mean electrostatic potential, HSE06's valence-band top lies 0.71 eV below r²SCAN's, and its conduction-band bottom 0.38 eV above r²SCAN's, whose gap is 3.94 eV with the supercell's settings. Unless it is said below, a deep level stays put while those edges move, so its depth changes by that edge's shift.", "With r²SCAN, VASP also relaxed the states that are stable or nearly so in a larger supercell, of 190 atoms whose images lie 13.7 Å apart, and corrected them likewise. That changed their energies by −0.05 eV at +4, +0.01 eV at +3, +0.04 eV at +2, +0.02 eV at +1, −0.06 eV at 0 and 0.00 eV at −1. The results include those changes, while the structures and the relaxation that follows a capture are the first cell's. Any other charge takes the change of the nearest one that was repeated. Counting from the valence-band top, the first cell alone gave (+4/+3) at 1.14 eV; (+3/+2) at 1.32 eV; (+2/+1) at 1.86 eV; (+1/0) at 2.06 eV; (0/−1) at 4.76 eV. Not all of that is settled.", "At a charge of −1 the electron has a wide orbital made of the band's own states, so that electron's energy is counted from the conduction-band bottom, and moves with it from r²SCAN to HSE06.", "At a charge of 0, it has 6 O at 2.18 to 2.64 Å, where Li had 6 O at 2.05 to 2.24 Å, and lies 0.5 Å off the site. At a charge of −1, with one unpaired electron and 87% of the atoms' spin on eight Nb, it has 3 O at 2.17 Å, where Li had 6 O at 2.05 to 2.24 Å (of which 3 O are now 2.69 to 2.74 Å away), and lies 0.5 Å off the site. At a charge of +1, with one unpaired electron and 45% of the atoms' spin on one Ag, it has 6 O at 2.11 to 2.45 Å, where Li had 6 O at 2.05 to 2.24 Å. At a charge of +2, with two unpaired electrons and 38% of the atoms' spin on one Ag, it has 6 O at 2.13 to 2.19 Å, where Li had 6 O at 2.05 to 2.24 Å. At a charge of +3, with one unpaired electron and 75% of the atoms' spin on one Ag and two O, it has 6 O at 2.02 to 2.20 Å, where Li had 6 O at 2.05 to 2.24 Å.", "At a charge of +1 the defect can capture an electron from the conduction-band bottom, which frees 3.05 eV. The atoms then move, by 4.5 amu^½ Å in mass-weighted distance, and give 1.12 eV to phonons, so the emission peaks at 1.94 eV. Of that relaxation, 0.34 eV is the correction for the cell's size, mostly for the ions' polarisation beyond it. The motion and its forces are only those within the cell. By the forces that set off that motion, the phonons' mean energy is 54 meV, and so the Huang–Rhys factor is 21. That makes the band 0.58 eV wide at half its height in the cold, and 0.66 eV at 300 K. The two states' parabolas cross 0.84 eV up, which is the classical barrier to capture without light. Any error in HSE06's gap passes into these energies. Stiff modes rule the phonons' mean energy, so the Huang–Rhys factor is a lower bound. This isn't the light of a transition within Ag's own d or f shells, which wasn't calculated. The electron is taken from its band's edge, though by this method it first traps itself in this crystal, by 0.37 eV, which would lower the zero-phonon line by as much. In our tests of an earlier version of this method in GaN, emission peaks were 0.15 to 0.9 eV too low, or 4 to 26% of its gap.", "Where Ag has a partly filled d or f shell, its levels are less sure, since r²SCAN misplaces such a shell. The spin isn't settled, since in the first supercell, with no unpaired electrons the charge of +2 lies only about 0.13 eV higher than with two.", "At a charge of −1, but for the move of the conduction-band bottom to HSE06's, electrons are bound hardly more deeply than in the perfect crystal, if at all, and may lie on the host. So that charge isn't counted. Whether a charge more negative than 0 is stable isn't known, since that turns on an energy that this method can't give.", "These numbers aren't settled, and are only for information. With the Fermi level at the valence-band top, the formation energy came out at 5.79 eV at a charge of −1. Counted from the valence-band top, the runs put the level (0/−1) at 4.83 eV.", "O₂ is taken as no richer than at 1000 K and 1 bar, and all else is at 0 K. With the Fermi level less than 1.43 eV above the valence-band top its energy is below zero, so it would form until it had pushed the Fermi level back.", "The charges +3 and +1 are stable by 0.07 eV at most, which is within this method's error, so they may not all be stable. Its structure at a charge of +4 isn't described here, and may differ by bonds that are broken or made. In such a compound of Nb, HSE06's gap may be too wide as well as too narrow, and the levels' depths err with it. The edges' error also passes into the formation energies of charged states, and of those with a shallow or localised carrier.", "The chemical potentials rest on energies at 0 K in r²SCAN, by our DFT code, of the elements, the host and any competing phases, each relaxed within its symmetry and searched for lower magnetic states in small cells. Those phases were picked from lists of known and predicted crystals by earlier calculations and learned potentials' estimates, so one may have been missed. Unmeasured cells that seem to be only the host with a little of the guest weren't counted."], "on HSE06": ["Our DFT code then relaxed the perfect cell and eight of the defect's structures in HSE06, on the same lattice. The perfect cell's atoms moved by up to 0.06 Å, which gained 0.96 eV, and the defect's structures were given the same moves beforehand. The valence-band top and the gap of 5.13 eV are HSE06's by our DFT code for the crystal's own cell, whose atoms were relaxed likewise, but on a k-mesh and with its symmetry kept. That widened the gap by 0.10 eV.", "The study in r²SCAN has these doubts. At a charge of −1, but for the move of the conduction-band bottom to HSE06's, electrons are bound hardly more deeply than in the perfect crystal, if at all, and may lie on the host. So that charge isn't counted. Whether a charge more negative than 0 is stable isn't known, since that turns on an energy that this method can't give. The hybrid started only from its structures and what those became in the other hybrid, so a level beside a charge of −1 isn't settled here either.", "A carrier that is widely spread in r²SCAN isn't shown to be localised in the hybrid. Such an electron's level is less sure, and for interstitial 3d metals in Si has come out too shallow. The levels beside a charge of −1 aren't settled.", "A charge of −1 isn't counted, since its last carriers may belong to the host, and stay near the defect only in so small a cell. But it may be a real state of the defect.", "At each structure's end our DFT code searched for a lower electronic state, with the net spin free. The atoms were held in that search, so it can miss a state that is lower only once they have moved. For the states that count it found none more than 0.03 eV lower.", "At a charge of +3 the defect was also relaxed from the structure and spin that it has in DD-RSH-CAM, which gave no clearly lower state that it holds tightly.", "With r²SCAN, VASP also relaxed the states that are stable or nearly so in a larger supercell, of 190 atoms whose images lie 13.7 Å apart, and corrected them likewise. That changed their energies by −0.05 eV at +4, +0.01 eV at +3, +0.04 eV at +2, +0.02 eV at +1, −0.06 eV at 0 and 0.00 eV at −1. HSE06 wasn't run in that cell, and its energies at those charges are given the same changes. Any other charge takes the change of the nearest one that was repeated.", "As the Fermi level rises through the gap, the defect's charge seems to go from +4 to +3, then +2, then +1, then 0, then −1. (+4/+3) lies 0.99 eV above the valence-band top and 4.14 eV below the conduction-band bottom. (+3/+2) lies 1.08 eV above the valence-band top and 4.05 eV below the conduction-band bottom. (+2/+1) lies 1.57 eV above the valence-band top and 3.56 eV below the conduction-band bottom. (+1/0) lies 1.76 eV above the valence-band top and 3.37 eV below the conduction-band bottom. (0/−1) isn't settled, and came out 4.78 eV above the valence-band top and 0.35 eV below the conduction-band bottom.", "Counting from the valence-band top, the study from r²SCAN's energies, in HSE06's gap of 5.03 eV on r²SCAN's structure, has (+4/+3) at 1.20 eV; (+3/+2) at 1.35 eV; (+2/+1) at 1.85 eV; (+1/0) at 1.98 eV; (0/−1) at 4.83 eV. Not all of that study's levels are settled.", "At a charge of 0, it has 6 O at 2.20 to 2.66 Å, where Li had 6 O at 2.09 to 2.26 Å, and lies 0.5 Å off the site. At a charge of +1, with one unpaired electron and 49% of the atoms' spin on one Ag, it has 6 O at 2.11 to 2.44 Å, where Li had 6 O at 2.09 to 2.26 Å. At a charge of −1, with one unpaired electron and 91% of the atoms' spin on eight Nb, it has 3 O at 2.20 Å, where Li had 6 O at 2.09 to 2.26 Å (of which 3 O are now 2.70 to 2.74 Å away), and lies 0.5 Å off the site. At a charge of +2, with two unpaired electrons and 39% of the atoms' spin on one Ag, it has 6 O at 2.15 Å, where Li had 6 O at 2.09 to 2.26 Å. At a charge of +3, with one unpaired electron and 78% of the atoms' spin on two O and one Ag, it has 6 O at 2.00 to 2.22 Å, where Li had 6 O at 2.09 to 2.26 Å.", "The defect's own relaxation in HSE06 gained 0.14 eV at +4, 0.11 eV at +3, 0.06 eV at +2, 0.04 eV at +1, 0.02 eV at 0 and 0.03 eV at −1.", "At a charge of +1 the defect can capture an electron from the conduction-band bottom, which frees 3.37 eV. The atoms then move, by 4.9 amu^½ Å in mass-weighted distance, and give 1.39 eV to phonons, so the emission peaks at 1.98 eV. Of that relaxation, 0.37 eV is the correction for the cell's size, mostly for the ions' polarisation beyond it. The motion and its forces are only those within the cell. By the forces that set off that motion, the phonons' mean energy is 59 meV, and so the Huang–Rhys factor is 23. That makes the band 0.68 eV wide at half its height in the cold, and 0.75 eV at 300 K. The two states' parabolas cross 0.70 eV up, which is the classical barrier to capture without light. Any error in HSE06's gap passes into these energies. Stiff modes rule the phonons' mean energy, so the Huang–Rhys factor is a lower bound. This isn't the light of a transition within Ag's own d or f shells, which wasn't calculated. This hybrid's light, as it's calculated here, wasn't checked against measurement.", "Where Ag has a partly filled d or f shell, its levels are less sure, since its starting structures and spins come from semilocal functionals, and a hybrid too can misplace such a shell.", "The charges +3 and +1 are stable by 0.09 eV at most, which is within this method's error, so they may not all be stable. In such a compound of Nb, HSE06's gap may be too wide as well as too narrow, and the levels' depths err with it.", "The search can miss holes that are trapped on separate anions, and the hybrid was given a further start for them only where its notes say so, on one choice of atoms. So a state with several holes may lie lower than any here, by some tenths of an eV or more, which would move or add levels on the valence band's side."], "on DD-RSH-CAM": ["Our DFT code then relaxed the perfect cell and eight of the defect's structures in DD-RSH-CAM, on the same lattice. The perfect cell's atoms moved by up to 0.08 Å, which gained 1.75 eV, and the defect's structures were given the same moves beforehand. The valence-band top and the gap of 6.19 eV are DD-RSH-CAM's by our DFT code for the crystal's own cell, whose atoms were relaxed likewise, but on a k-mesh and with its symmetry kept. That widened the gap by 0.16 eV. DD-RSH-CAM's share of exact exchange falls from 100% at short range to 20% at long range, which is the inverse of the crystal's electronic permittivity, and is half way between at 0.3 Å. Where a band edge is made of d levels whose shell isn't full, DD-RSH-CAM's gap can be far too wide: by 1 to 3 eV in the monoxides from MnO to NiO (Liu et al., 2020, J. Phys.: Condens. Matter 32, 015502). In our tests it is 0.7 eV too wide in TiO₂, whose shell is empty, and in LiCoO₂, whose cobalt has no moment, it is 6.5 eV where HSE06 gives 4.2.", "The study in r²SCAN has these doubts. At a charge of −1, but for the move of the conduction-band bottom to HSE06's, electrons are bound hardly more deeply than in the perfect crystal, if at all, and may lie on the host. So that charge isn't counted. Whether a charge more negative than 0 is stable isn't known, since that turns on an energy that this method can't give. The hybrid started only from its structures and what those became in the other hybrid, so a level beside a charge of −1 isn't settled here either.", "A carrier that is widely spread in r²SCAN isn't shown to be localised in the hybrid. Such an electron's level is less sure, and for interstitial 3d metals in Si has come out too shallow. The levels beside a charge of −1 aren't settled.", "A charge of −1 isn't counted, since its last carriers may belong to the host, and stay near the defect only in so small a cell. But it may be a real state of the defect.", "At each structure's end our DFT code searched for a lower electronic state, with the net spin free. The atoms were held in that search, so it can miss a state that is lower only once they have moved. For the states that count it found none more than 0.03 eV lower.", "At a charge of +3 the defect was also relaxed from the structure and spin that it has in HSE06, which gave no clearly lower state that it holds tightly.", "With r²SCAN, VASP also relaxed the states that are stable or nearly so in a larger supercell, of 190 atoms whose images lie 13.7 Å apart, and corrected them likewise. That changed their energies by −0.05 eV at +4, +0.01 eV at +3, +0.04 eV at +2, +0.02 eV at +1, −0.06 eV at 0 and 0.00 eV at −1. DD-RSH-CAM wasn't run in that cell, and its energies at those charges are given the same changes. Any other charge takes the change of the nearest one that was repeated.", "As the Fermi level rises through the gap, the defect's charge seems to go from +4 to +3, then +2, then +1, then 0, then −1. (+4/+3) lies 1.24 eV above the valence-band top and 4.96 eV below the conduction-band bottom. (+3/+2) lies 1.63 eV above the valence-band top and 4.56 eV below the conduction-band bottom. (+2/+1) lies 2.08 eV above the valence-band top and 4.11 eV below the conduction-band bottom. (+1/0) lies 2.30 eV above the valence-band top and 3.90 eV below the conduction-band bottom. (0/−1) isn't settled, and came out 5.56 eV above the valence-band top and 0.64 eV below the conduction-band bottom.", "Counting from the valence-band top, the study from r²SCAN's energies, in HSE06's gap of 5.0 eV, has (+4/+3) at 1.20 eV; (+3/+2) at 1.35 eV; (+2/+1) at 1.85 eV; (+1/0) at 1.98 eV; (0/−1) at 4.83 eV. That puts (+4/+3) 3.83 eV, (+3/+2) 3.68 eV, (+2/+1) 3.18 eV, (+1/0) 3.05 eV and (0/−1) 0.20 eV below HSE06's conduction-band bottom. Not all of that study's levels are settled.", "At a charge of 0, it has 6 O at 2.21 to 2.65 Å, where Li had 6 O at 2.10 to 2.27 Å, and lies 0.4 Å off the site. At a charge of +1, with one unpaired electron and 51% of the atoms' spin on one Ag, it has 6 O at 2.12 to 2.44 Å, where Li had 6 O at 2.10 to 2.27 Å. At a charge of −1, with one unpaired electron and 90% of the atoms' spin on eight Nb, it has 5 O at 2.21 to 2.69 Å, where Li had 6 O at 2.10 to 2.27 Å (of which 1 O is now 2.73 Å away), and lies 0.5 Å off the site. At a charge of +2, with two unpaired electrons and 37% of the atoms' spin on one Ag, it has 6 O at 2.14 to 2.17 Å, where Li had 6 O at 2.10 to 2.27 Å.", "The defect's own relaxation in DD-RSH-CAM gained 0.30 eV at +4, 0.40 eV at +3, 0.12 eV at +2, 0.08 eV at +1, 0.04 eV at 0 and 0.06 eV at −1.", "At a charge of +1 the defect can capture an electron from the conduction-band bottom, which frees 3.90 eV. The atoms then move, by 4.9 amu^½ Å in mass-weighted distance, and give 1.43 eV to phonons, so the emission peaks at 2.47 eV. Of that relaxation, 0.38 eV is the correction for the cell's size, mostly for the ions' polarisation beyond it. The motion and its forces are only those within the cell. By the forces that set off that motion, the phonons' mean energy is 60 meV, and so the Huang–Rhys factor is 24. That makes the band 0.69 eV wide at half its height in the cold, and 0.76 eV at 300 K. The two states' parabolas cross 1.1 eV up, which is the classical barrier to capture without light. Any error in DD-RSH-CAM's gap passes into these energies. Stiff modes rule the phonons' mean energy, so the Huang–Rhys factor is a lower bound. This isn't the light of a transition within Ag's own d or f shells, which wasn't calculated. This hybrid's light, as it's calculated here, wasn't checked against measurement.", "Where Ag has a partly filled d or f shell, its levels are less sure, since its starting structures and spins come from semilocal functionals, and a hybrid too can misplace such a shell.", "The charge +1 is stable by only 0.11 eV, which is within this method's error, so it may not be stable at all.", "The search can miss holes that are trapped on separate anions, and the hybrid was given a further start for them only where its notes say so, on one choice of atoms. So a state with several holes may lie lower than any here, by some tenths of an eV or more, which would move or add levels on the valence band's side."]}, "run_times": ["HSE06 single point, with a search for lower states, in our DFT code, 2 runs (80 atoms): 107 to 359 s each on 8 vCPUs (AMD EPYC).", "HSE06 relaxation, with a search for lower states, in our DFT code, 9 runs (80 atoms): 281 to 2,117 s each on 8 vCPUs (AMD EPYC, Intel Xeon).", "HSE06 band edges of the host in our DFT code (10 atoms): 14 s on 16 vCPUs (AMD EPYC).", "HSE06 relaxation of the host's own cell in our DFT code (10 atoms): 31 s on 8 vCPUs (AMD EPYC).", "HSE06 band edges of the host in our DFT code (10 atoms): 104 s on 8 vCPUs (Intel Xeon).", "DD-RSH-CAM single point, with a search for lower states, in our DFT code, 2 runs (80 atoms): 162 to 384 s each on 8 vCPUs (AMD EPYC).", "DD-RSH-CAM relaxation, with a search for lower states, in our DFT code, 9 runs (80 atoms): 386 to 7,881 s each on 8 vCPUs (AMD EPYC, Intel Xeon).", "DD-RSH-CAM band edges of the host in our DFT code (10 atoms): 30 s on 16 vCPUs (AMD EPYC).", "DD-RSH-CAM relaxation of the host's own cell in our DFT code (10 atoms): 57 s on 8 vCPUs (AMD EPYC).", "DD-RSH-CAM band edges of the host in our DFT code (10 atoms): 84 s on 8 vCPUs (Intel Xeon).", "HSE06 single point of a reference in our DFT code, 2 runs (1 atoms): 10 to 16 s each on 8 vCPUs (AMD EPYC).", "r²SCAN single point, with a search for lower states, in our DFT code, 7 runs (80 atoms): 29 to 217 s each on 8 vCPUs (AMD EPYC, Intel Xeon).", "r²SCAN single point of a reference in our DFT code, 2 runs (1 atoms): 3 to 4 s each on 8 vCPUs (AMD EPYC).", "G₀W₀ of the host in our DFT code (10 atoms): 11 s on 16 vCPUs (AMD EPYC).", "G₀W₀ of a doped supercell in our DFT code, 2 runs (80 atoms): 63 to 220 s each on 16 vCPUs (AMD EPYC, Intel Xeon)."]}